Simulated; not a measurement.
{"formula": "YOF", "space_group": "P4/nmm", "property": "Seebeck coefficient against doping and temperature", "of": {"carriers": "holes"}, "method": {"name": "Boltzmann equation at a constant relaxation time, on r²SCAN's bands with spin–orbit coupling", "program": "The DFT code and BoltzTraP2 26.3.1", "known_error": "In our only tests with gaps over 1 eV in r²SCAN, on three oxides and TiCoSb, whose gaps reach 2.2 eV, it fell short of all 14 measured coefficients, typically by a third."}, "notes": ["BoltzTraP2 interpolated the bands from 263 k-points that symmetry leaves distinct, and misses further points near the edges by about 1 meV.", "Each mass is that of one parabolic band with as many holes and the same conductivity or Seebeck coefficient.", "While one sign of carrier conducts, the coefficient depends on how the relaxation time changes with energy, and not on its length. The second set of values has scattering in proportion to the density of states, which in doped crystals missed measurements by more, nearly always falling short, and sometimes had the wrong sign.", "Doping only moves the Fermi level in the static crystal's bands, which is crude at 10²¹ per cm³. Phonon drag and polarons are left out, and whether the crystal can be so doped or so heated isn't calculated.", "The remaining notes are on the crystal's structure and ground state.", "A crystal with this formula and space group has been made, but this one began from another, predicted structure, and needn't have the same arrangement of atoms.", "The gap in r²SCAN is typically 20 to 30% too narrow, by our tests."], "caution": "Some of these results are doubtful; see the notes after them.", "values": {"net_doping_per_cm3": [1e+18, 1e+19, 1e+20, 1e+21], "seebeck_coefficient_microvolt_per_K": {"300 K": [777, 579, 381, 185], "600 K": [839, 641, 442, 244], "900 K": [871, 672, 474, 275]}, "seebeck_coefficient_with_scattering_by_density_of_states_microvolt_per_K": {"300 K": [749, 550, 354, 167], "600 K": [826, 628, 430, 235], "900 K": [869, 671, 473, 276]}, "seebeck_coefficient_by_axis_microvolt_per_K": {"a": {"300 K": [777, 579, 381, 185], "600 K": [839, 640, 442, 244], "900 K": [870, 672, 474, 275]}, "c": {"300 K": [773, 575, 378, 197], "600 K": [850, 652, 453, 256], "900 K": [872, 674, 476, 276]}}, "conductivity_over_relaxation_time_1e18_per_ohm_m_s": {"300 K": [0.014, 0.14, 1.4, 14], "600 K": [0.013, 0.13, 1.3, 13], "900 K": [0.012, 0.12, 1.2, 12]}, "conductivity_over_relaxation_time_by_axis_1e18_per_ohm_m_s": {"a": {"300 K": [0.021, 0.21, 2.1, 21], "600 K": [0.02, 0.2, 2.0, 19], "900 K": [0.018, 0.18, 1.8, 18]}, "c": {"300 K": [0.0007, 0.007, 0.07, 0.66], "600 K": [0.00069, 0.0069, 0.069, 0.69], "900 K": [0.00066, 0.0066, 0.066, 0.65]}}, "fermi_level_below_the_valence_band_top_eV": {"300 K": [-0.17, -0.11, -0.05, 0.02], "600 K": [-0.39, -0.27, -0.15, -0.03], "900 K": [-0.63, -0.45, -0.27, -0.08]}, "conductivity_mass_in_electron_masses": {"300 K": [1.9, 1.9, 1.9, 2.0], "600 K": [2.1, 2.1, 2.1, 2.2], "900 K": [2.3, 2.3, 2.3, 2.3]}, "seebeck_mass_in_electron_masses": {"300 K": [9.0, 9.0, 8.9, 8.4], "600 K": [7.3, 7.3, 7.2, 7.0], "900 K": [6.2, 6.2, 6.2, 6.0]}, "highest_power_factor_over_relaxation_time_1e10_W_per_m_K2_s": {"300 K": 49, "600 K": 78, "900 K": 92}, "doping_at_that_power_factor_per_cm3": {"300 K": 1e+21, "600 K": 1e+21, "900 K": 1e+21}, "seebeck_coefficient_at_that_power_factor_microvolt_per_K": {"300 K": 185, "600 K": 244, "900 K": 275}, "gap_of_these_bands_eV": 5.46}, "structure": {"origin_choice": 2, "cell": {"a": 3.866, "c": 5.495}, "sites": [["Y", "2c", 0.25, 0.25, 0.1971], ["O", "2a", 0.75, 0.25, 0], ["F", "2c", 0.25, 0.25, 0.5988]], "relaxed_in": "r²SCAN", "starting_structure": "a guess, made by putting other elements into a known structure and scaling its cell"}, "ground_state": {"method": "r²SCAN", "program": "dft", "energy_above_hull_meV_per_atom": 114, "magnetic_order": "none"}, "notes_on_the_results": {"notes": ["The bands have a gap of 5.46 eV, against a gap of 5.46 eV without spin–orbit coupling.", "Within 0.3 eV of their top, the valence bands have maxima at a point near k = (0.25, 0.25, 0.5) (4 valleys) and at Z (one valley, 0.15 eV lower). Here k is in the reciprocal axes of the conventional cell. Valleys with a barrier of under 15 meV between them count as one.", "The values without an axis are for grains of all orientations side by side. It can conduct under 5% as well along c as it does at best, so the coefficient there is of little use.", "The highest power factor is sought among the dopings of 10¹⁷ to 10²¹ per cm³ that give the coefficient the carriers' own sign, and leave the Fermi level within 0.5 eV of the gap. At 300, 600 and 900 K it is still rising at one of those limits.", "The remaining notes are on the crystal's structure and ground state.", "The crystal lies 114 meV per atom above another structure of this formula, a measured one (COD 2106385) in space group R-3m."]}, "run_times": {"this_property": ["r²SCAN+SOC single point with band energies, 2 runs (6 atoms, 108 k-points): 9 s (bands at 19 k-points) and 15 s (bands at 60 k-points) on 4 vCPUs (Intel Xeon).", "r²SCAN+SOC single point with band energies (6 atoms, 108 k-points, bands at 224 k-points): 13 s on 16 vCPUs (Intel Xeon).", "BoltzTraP2, band interpolation and Boltzmann transport (6 atoms, 6 bands, 263 irreducible k-points): 8 s on 4 vCPUs (AMD EPYC).", "BoltzTraP2, band interpolation and search for valleys (6 atoms, 6 bands, 263 irreducible k-points): 4 s on 4 vCPUs (AMD EPYC).", "Together these used 5.9 vCPU-minutes."]}}